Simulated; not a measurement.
{"formula": "Co21B6Sb2", "space_group": "Fm-3m", "property": "magnetic moments under pressure", "method": {"name": "r²SCAN, from cells of slightly less and more volume with the shape and atoms relaxed, at 0 K", "program": "dft", "known_error": "In our tests of r²SCAN on three strongly magnetic metals, the net moment's fall with pressure was within 12% of the measured one in two of them, but three times too small in YFe₂, and in 29 crystals whose d ln m/d ln V was 1 or more, another meta-GGA found no magnetic order in half, and typically differed by a factor of two in the rest."}, "notes": ["The values leave out spin–orbit coupling.", "The remaining notes are on the crystal's structure and ground state.", "r²SCAN puts the magnetic metals Cr, Fe and Co too low in energy beside many of their compounds, so one that has been made can seem unstable, most of all where that element is among its competing phases.", "r²SCAN can give a metal moments that are too large, or that the real one lacks, and can choose the wrong order."], "caution": "Some of these results are doubtful; see the notes after them.", "values": {"log_moment_slope_with_log_volume": 2.25, "hydrostatic_bulk_modulus_GPa": 209}, "structure": {"cell": {"a": 10.501}, "sites": [["Co", "4a", 0, 0, 0], ["Co", "32f", 0.3837, 0.3837, 0.3837], ["Co", "48h", 0, 0.1695, 0.1695], ["B", "24e", 0.2771, 0, 0], ["Sb", "8c", 0.25, 0.25, 0.25]], "relaxed_in": "r²SCAN", "starting_structure": "a measured one from the Crystallography Open Database"}, "ground_state": {"method": "r²SCAN", "program": "dft", "energy_above_hull_meV_per_atom": 49, "magnetic_order": "ferromagnetic"}, "notes_on_the_results": {"notes": ["With 2% less and more volume (steps of 0.02 in ln V), and the shape and atoms relaxed, in the same magnetic order, the pressure changes by +4.29 and −4.08 GPa, which is a bulk modulus of 209 GPa.", "The integral of the spin density's size, which is 1.04 μB per atom, changes by −4.61% when squeezed and by +4.39% when stretched, so d ln m/d ln V is 2.25. The net moment changes by −1.470 and +1.289 μB per formula unit.", "Its elastic constants didn't settle whether the structure is mechanically stable, and these results are for it with its symmetry kept."]}, "run_times": {"this_property": ["r²SCAN relaxation in a fixed cell, 3 runs (29 atoms, 7×7×7 k-mesh, spin-polarised): from 44 s (3 steps) to 93 s (4 steps) on 16 vCPUs (AMD EPYC), summing to 3.3 min."]}}